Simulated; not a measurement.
{"series": "Responses to fields and strains: HfO2 with 1 X on cation sites and 1 anion vacancy, in a cell of 32 formula units, stress-free", "what_changes": "the element X", "about": "These values are gathered from the members' own records, and the series may have further members that aren't given here. A pair of members is compared in the methods that have both. The methods disagree on it if two put it in opposite orders, each by more than any stated margin, and it's otherwise too close to tell if one is within that margin. Signs are counted likewise. A percentage is null where the mean size is within the margin. Agreement between methods doesn't show that they're right.", "quantities": [{"quantity": "the polar phase's mean static permittivity", "methods_and_checks": ["DFT, for one domain at 0 K, from structures that the learned potential PET-MAD proposed. Each functional has its own relaxations. Against measurements, the static permittivity of stress-free cells in r²SCAN+rVV10 had errors of −31 to +145% (8 values) in HfO2 and its alloys and −11 to +27% (6 values) in ZrO2 and its alloys."], "members": [{"member": "Sr", "r²SCAN+rVV10": 21.0, "r²SCAN": 21.8, "PBEsol": 22.4, "LDA": 21.2, "HSE06": 21.0}, {"member": "Mg", "r²SCAN+rVV10": 20.7, "r²SCAN": 21.4, "PBEsol": 22.0, "LDA": 20.9, "HSE06": 20.6}, {"member": "Ca", "r²SCAN+rVV10": 20.8, "r²SCAN": 21.5, "PBEsol": 22.2, "LDA": 21.0, "HSE06": 20.8}, {"member": "Ba", "r²SCAN+rVV10": 21.3, "r²SCAN": 22.0, "PBEsol": 22.6, "LDA": 21.4, "HSE06": 21.3}, {"member": "Be", "r²SCAN+rVV10": 20.9, "r²SCAN": 21.7, "PBEsol": 22.3, "LDA": 21.1, "HSE06": 21.0}, {"member": "Cd", "r²SCAN+rVV10": 20.8, "r²SCAN": 21.4, "PBEsol": 22.1, "LDA": 21.0, "HSE06": 20.7}, {"member": "Pb", "r²SCAN+rVV10": 21.5, "r²SCAN": 22.2, "PBEsol": 22.8, "LDA": 21.6, "HSE06": 21.4}, {"member": "Ni", "r²SCAN+rVV10": 20.5, "r²SCAN": 21.2, "PBEsol": 21.9, "LDA": 20.7, "HSE06": 20.5}, {"member": "Co", "note": "Its own record lists a doubt. In LDA the polar phase's gap is under 0.6 eV, where a functional's error in the gap can weigh heavily on the responses.", "r²SCAN+rVV10": 20.8, "r²SCAN": 21.5, "PBEsol": 22.2, "LDA": 21.1, "HSE06": 20.6}, {"member": "Mn", "r²SCAN+rVV10": 20.8, "r²SCAN": 21.4, "PBEsol": 22.2, "LDA": 21.1, "HSE06": 20.7}], "agreement": {"margin": 0.2, "all methods": {"on_each_member's_sign": {"agree": 10, "disagree": 0}, "on_each_pair's_order": {"agree": 19, "disagree": 0, "too_close_to_tell": 26}}, "r²SCAN against r²SCAN+rVV10": {"on_each_member's_sign": {"agree": 10, "disagree": 0}, "on_each_pair's_order": {"agree": 20, "disagree": 0, "too_close_to_tell": 25}, "mean_difference": 0.7, "mean_absolute_difference_as_percent_of_the_mean_size": 3.3, "mean_absolute_difference_in_changes_between_members_as_percent_of_their_mean_size": 22.1}, "PBEsol against r²SCAN+rVV10": {"on_each_member's_sign": {"agree": 10, "disagree": 0}, "on_each_pair's_order": {"agree": 21, "disagree": 0, "too_close_to_tell": 24}, "mean_difference": 1.36, "mean_absolute_difference_as_percent_of_the_mean_size": 6.5, "mean_absolute_difference_in_changes_between_members_as_percent_of_their_mean_size": 16.6}, "LDA against r²SCAN+rVV10": {"on_each_member's_sign": {"agree": 10, "disagree": 0}, "on_each_pair's_order": {"agree": 22, "disagree": 0, "too_close_to_tell": 23}, "mean_difference": 0.2, "mean_absolute_difference_as_percent_of_the_mean_size": 1.0, "mean_absolute_difference_in_changes_between_members_as_percent_of_their_mean_size": 22.1}, "HSE06 against r²SCAN+rVV10": {"on_each_member's_sign": {"agree": 10, "disagree": 0}, "on_each_pair's_order": {"agree": 20, "disagree": 0, "too_close_to_tell": 25}, "mean_difference": -0.05, "mean_absolute_difference_as_percent_of_the_mean_size": 0.3, "mean_absolute_difference_in_changes_between_members_as_percent_of_their_mean_size": 29.7}}}, {"quantity": "the polar phase's e33, in C/m²", "methods_and_checks": ["DFT, for one domain at 0 K, from structures that the learned potential PET-MAD proposed. Each functional has its own relaxations. Signs are for an axis along the polarisation, as counted from the fluorite structure. This quantity wasn't checked against measurements in HfO2 or ZrO2."], "members": [{"member": "Sr", "r²SCAN+rVV10": -1.39, "r²SCAN": -1.26, "PBEsol": -1.32, "LDA": -1.46, "HSE06": -1.27}, {"member": "Mg", "r²SCAN+rVV10": -1.25, "r²SCAN": -1.15, "PBEsol": -1.2, "LDA": -1.33, "HSE06": -1.18}, {"member": "Ca", "r²SCAN+rVV10": -1.3, "r²SCAN": -1.17, "PBEsol": -1.22, "LDA": -1.36, "HSE06": -1.17}, {"member": "Ba", "r²SCAN+rVV10": -1.41, "r²SCAN": -1.29, "PBEsol": -1.35, "LDA": -1.51, "HSE06": -1.31}, {"member": "Be", "r²SCAN": -1.56, "PBEsol": -1.61, "LDA": -1.73, "HSE06": -1.59}, {"member": "Cd", "r²SCAN+rVV10": -1.26, "r²SCAN": -1.13, "PBEsol": -1.19, "LDA": -1.33, "HSE06": -1.14}, {"member": "Pb", "r²SCAN+rVV10": -1.33, "r²SCAN": -1.21, "PBEsol": -1.28, "LDA": -1.43, "HSE06": -1.22}, {"member": "Ni", "r²SCAN+rVV10": -1.27, "r²SCAN": -1.16, "PBEsol": -1.19, "LDA": -1.31, "HSE06": -1.18}, {"member": "Co", "note": "Its own record lists a doubt. In LDA the polar phase's gap is under 0.6 eV, where a functional's error in the gap can weigh heavily on the responses.", "r²SCAN+rVV10": -1.28, "r²SCAN": -1.18, "PBEsol": -1.28, "LDA": -1.42, "HSE06": -1.19}, {"member": "Mn", "r²SCAN+rVV10": -1.26, "r²SCAN": -1.15, "PBEsol": -1.22, "LDA": -1.36, "HSE06": -1.16}]}, {"quantity": "the polar phase's d33 with its plane clamped, in pm/V", "methods_and_checks": ["DFT, for one domain at 0 K, from structures that the learned potential PET-MAD proposed. Each functional has its own relaxations. Signs are for an axis along the polarisation, as counted from the fluorite structure. This quantity wasn't checked against measurements in HfO2 or ZrO2."], "members": [{"member": "Sr", "r²SCAN+rVV10": -3.6, "r²SCAN": -3.25, "PBEsol": -3.55, "LDA": -3.81, "HSE06": -3.22}, {"member": "Mg", "r²SCAN+rVV10": -3.11, "r²SCAN": -2.87, "PBEsol": -3.13, "LDA": -3.32, "HSE06": -2.92}, {"member": "Ca", "r²SCAN+rVV10": -3.27, "r²SCAN": -2.94, "PBEsol": -3.22, "LDA": -3.44, "HSE06": -2.9}, {"member": "Ba", "r²SCAN+rVV10": -3.72, "r²SCAN": -3.37, "PBEsol": -3.71, "LDA": -4.02, "HSE06": -3.4}, {"member": "Be", "r²SCAN": -4.14, "PBEsol": -4.51, "LDA": -4.68, "HSE06": -4.2}, {"member": "Cd", "r²SCAN+rVV10": -3.18, "r²SCAN": -2.84, "PBEsol": -3.15, "LDA": -3.38, "HSE06": -2.83}, {"member": "Pb", "r²SCAN+rVV10": -3.46, "r²SCAN": -3.11, "PBEsol": -3.47, "LDA": -3.74, "HSE06": -3.11}, {"member": "Ni", "r²SCAN+rVV10": -3.18, "r²SCAN": -2.9, "PBEsol": -3.13, "LDA": -3.32, "HSE06": -2.91}, {"member": "Co", "note": "Its own record lists a doubt. In LDA the polar phase's gap is under 0.6 eV, where a functional's error in the gap can weigh heavily on the responses.", "r²SCAN+rVV10": -3.21, "r²SCAN": -2.96, "PBEsol": -3.39, "LDA": -3.62, "HSE06": -2.97}, {"member": "Mn", "r²SCAN+rVV10": -3.17, "r²SCAN": -2.87, "PBEsol": -3.22, "LDA": -3.44, "HSE06": -2.86}]}, {"quantity": "the tetragonal phase's mean static permittivity", "methods_and_checks": ["DFT, for one domain at 0 K, from structures that the learned potential PET-MAD proposed. Each functional has its own relaxations. Against measurements, the static permittivity of stress-free cells in r²SCAN+rVV10 had errors of −31 to +145% (8 values) in HfO2 and its alloys and −11 to +27% (6 values) in ZrO2 and its alloys."], "members": [{"member": "Sr", "note": "In every method the tetragonal cell has distorted with the cell's own period, and only 26 to 33% of the Hf and Zr that could have eight bonds keep them. That can halve its permittivity. The tetragonal phase's atoms moved further after its cell was relaxed, which leaves a stress of 0.6 GPa in r²SCAN+rVV10.", "r²SCAN+rVV10": 29.2, "PBEsol": 29.0, "LDA": 29.8}, {"member": "Mg", "note": "In r²SCAN+rVV10, PBEsol and HSE06 the tetragonal cell has distorted with the cell's own period, and only 66 to 77% of the Hf and Zr that could have eight bonds keep them. That can halve its permittivity. The other methods are in a less distorted form. In r²SCAN+rVV10 the tetragonal cell would deform if it were wholly free, so its permittivity is only that of a held cell. The other methods weren't tested for that. The tetragonal phase's ions don't respond linearly to fields of ±1 MV/cm in r²SCAN+rVV10, so its linear values may hold only for much smaller ones.", "LDA": 58.6, "HSE06": 53.3}, {"member": "Ca", "note": "In r²SCAN and HSE06 the tetragonal cell has distorted with the cell's own period, and only 44 to 48% of the Hf and Zr that could have eight bonds keep them. That can halve its permittivity. The other methods are in a less distorted form. The tetragonal phase's ions don't respond linearly to fields of ±1 MV/cm in r²SCAN+rVV10, so its linear values may hold only for much smaller ones. The tetragonal phase's atoms moved further after its cell was relaxed, which leaves a stress of 1.3 GPa in r²SCAN.", "r²SCAN+rVV10": 61.4, "r²SCAN": 34.6, "PBEsol": 66.7, "LDA": 58.1, "HSE06": 32.0}, {"member": "Ba", "note": "In every method the tetragonal cell has distorted with the cell's own period, and only 48 to 55% of the Hf and Zr that could have eight bonds keep them. That can halve its permittivity.", "r²SCAN+rVV10": 34.0, "r²SCAN": 35.2, "PBEsol": 36.1, "LDA": 34.6, "HSE06": 33.9}, {"member": "Be", "note": "In every method the tetragonal cell has distorted with the cell's own period, and only 44 to 63% of the Hf and Zr that could have eight bonds keep them. That can halve its permittivity. In r²SCAN+rVV10 the tetragonal cell would deform if it were wholly free, so its permittivity is only that of a held cell. The other methods weren't tested for that.", "PBEsol": 39.3, "LDA": 33.2, "HSE06": 34.0}, {"member": "Cd", "note": "In r²SCAN, PBEsol and HSE06 the tetragonal cell has distorted with the cell's own period, and only 44 to 66% of the Hf and Zr that could have eight bonds keep them. That can halve its permittivity. The other methods are in a less distorted form. In r²SCAN+rVV10 the tetragonal cell would deform if it were wholly free, so its permittivity is only that of a held cell. The other methods weren't tested for that. The tetragonal phase's ions don't respond linearly to fields of ±1 MV/cm in r²SCAN+rVV10, so its linear values may hold only for much smaller ones. The tetragonal phase's atoms moved further after its cell was relaxed, which leaves a stress of 0.5 GPa in r²SCAN and 0.7 GPa in PBEsol.", "PBEsol": 79.2, "LDA": 59.9, "HSE06": 31.7}, {"member": "Pb", "note": "In every method the tetragonal cell has distorted with the cell's own period, and only 33 to 37% of the Hf and Zr that could have eight bonds keep them. That can halve its permittivity.", "r²SCAN+rVV10": 28.0, "r²SCAN": 30.1, "PBEsol": 29.8, "HSE06": 28.8}, {"member": "Ni", "note": "In every method the tetragonal cell has distorted with the cell's own period, and only 48 to 63% of the Hf and Zr that could have eight bonds keep them. That can halve its permittivity. In r²SCAN+rVV10 the tetragonal cell would deform if it were wholly free, so its permittivity is only that of a held cell. The other methods weren't tested for that. The tetragonal phase's atoms moved further after its cell was relaxed, which leaves a stress of 0.6 GPa in r²SCAN+rVV10.", "PBEsol": 71.6, "LDA": 41.3}, {"member": "Co", "note": "In PBEsol the tetragonal cell has distorted with the cell's own period, and only 77% of the Hf and Zr that could have eight bonds keep them. That can halve its permittivity. The other methods are in a less distorted form. In r²SCAN+rVV10 the tetragonal cell would deform if it were wholly free, so its permittivity is only that of a held cell. The other methods weren't tested for that. The tetragonal phase's ions don't respond linearly to fields of ±1 MV/cm in r²SCAN+rVV10, so its linear values may hold only for much smaller ones.", "LDA": 57.2}, {"member": "Mn", "note": "In r²SCAN and PBEsol the tetragonal cell has distorted with the cell's own period, and only 33 to 66% of the Hf and Zr that could have eight bonds keep them. That can halve its permittivity. The other methods are in a less distorted form. In r²SCAN+rVV10 the tetragonal cell would deform if it were wholly free, so its permittivity is only that of a held cell. The other methods weren't tested for that. The tetragonal phase's ions don't respond linearly to fields of ±1 MV/cm in r²SCAN+rVV10, so its linear values may hold only for much smaller ones.", "PBEsol": 39.7, "LDA": 58.0}]}, {"quantity": "the monoclinic phase's mean static permittivity", "methods_and_checks": ["DFT, for one domain at 0 K, from structures that the learned potential PET-MAD proposed. Each functional has its own relaxations. Against measurements, the static permittivity of stress-free cells in r²SCAN+rVV10 had errors of −31 to +145% (8 values) in HfO2 and its alloys and −11 to +27% (6 values) in ZrO2 and its alloys."], "members": [{"member": "Sr", "r²SCAN+rVV10": 17.4, "r²SCAN": 17.8, "PBEsol": 18.4, "LDA": 17.5, "HSE06": 17.1}, {"member": "Mg", "r²SCAN+rVV10": 17.0, "r²SCAN": 17.3, "PBEsol": 17.9, "LDA": 17.1, "HSE06": 16.7}, {"member": "Ca", "r²SCAN+rVV10": 17.1, "r²SCAN": 17.5, "PBEsol": 18.0, "LDA": 17.2, "HSE06": 16.8}, {"member": "Ba", "r²SCAN+rVV10": 17.6, "r²SCAN": 18.0, "PBEsol": 18.6, "LDA": 17.7, "HSE06": 17.4}, {"member": "Be", "r²SCAN+rVV10": 16.9, "r²SCAN": 17.3, "PBEsol": 17.9, "LDA": 17.1, "HSE06": 16.7}, {"member": "Cd", "r²SCAN+rVV10": 17.1, "r²SCAN": 17.5, "PBEsol": 18.1, "LDA": 17.3, "HSE06": 16.8}, {"member": "Pb", "r²SCAN+rVV10": 17.9, "r²SCAN": 18.3, "PBEsol": 18.9, "LDA": 18.1, "HSE06": 17.5}, {"member": "Ni", "note": "Its own record lists a doubt. In LDA the monoclinic phase's gap is under 0.6 eV, where a functional's error in the gap can weigh heavily on the responses.", "r²SCAN+rVV10": 17.3, "r²SCAN": 17.7, "PBEsol": 19.7, "LDA": 18.4, "HSE06": 17.1}, {"member": "Co", "note": "Its own record lists a doubt. In LDA the monoclinic phase's gap is under 0.6 eV, where a functional's error in the gap can weigh heavily on the responses.", "r²SCAN+rVV10": 17.0, "r²SCAN": 17.4, "PBEsol": 18.0, "LDA": 17.3, "HSE06": 16.7}, {"member": "Mn", "r²SCAN+rVV10": 17.1, "r²SCAN": 17.5, "PBEsol": 18.1, "LDA": 17.3, "HSE06": 16.8}], "agreement": {"margin": 0.2, "all methods": {"on_each_member's_sign": {"agree": 10, "disagree": 0}, "on_each_pair's_order": {"agree": 19, "disagree": 2, "too_close_to_tell": 24}}, "r²SCAN against r²SCAN+rVV10": {"on_each_member's_sign": {"agree": 10, "disagree": 0}, "on_each_pair's_order": {"agree": 25, "disagree": 0, "too_close_to_tell": 20}, "mean_difference": 0.39, "mean_absolute_difference_as_percent_of_the_mean_size": 2.3, "mean_absolute_difference_in_changes_between_members_as_percent_of_their_mean_size": 5.7}, "PBEsol against r²SCAN+rVV10": {"on_each_member's_sign": {"agree": 10, "disagree": 0}, "on_each_pair's_order": {"agree": 23, "disagree": 2, "too_close_to_tell": 20}, "mean_difference": 1.12, "mean_absolute_difference_as_percent_of_the_mean_size": 6.5, "mean_absolute_difference_in_changes_between_members_as_percent_of_their_mean_size": 89.9}, "LDA against r²SCAN+rVV10": {"on_each_member's_sign": {"agree": 10, "disagree": 0}, "on_each_pair's_order": {"agree": 20, "disagree": 2, "too_close_to_tell": 23}, "mean_difference": 0.26, "mean_absolute_difference_as_percent_of_the_mean_size": 1.5, "mean_absolute_difference_in_changes_between_members_as_percent_of_their_mean_size": 70.9}, "HSE06 against r²SCAN+rVV10": {"on_each_member's_sign": {"agree": 10, "disagree": 0}, "on_each_pair's_order": {"agree": 24, "disagree": 0, "too_close_to_tell": 21}, "mean_difference": -0.28, "mean_absolute_difference_as_percent_of_the_mean_size": 1.6, "mean_absolute_difference_in_changes_between_members_as_percent_of_their_mean_size": 19.0}}}]}